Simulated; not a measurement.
{"formula": "ScPtSb", "space_group": "F-43m", "property": "point defect", "of": {"defect": "Sb vacancy"}, "method": {"name": "r²SCAN supercell at one k-point, searched from several starting structures in PBEsol, corrected for its size, and set against HSE06's band edges", "program": "VASP 6.6.1, with our DFT code for the band edges and the permittivity, and pydefect 0.10.1 for the correction", "known_error": "This sort of defect wasn't checked systematically, but donors' levels deeper than 0.1 eV were 0.4 eV from measured ones on average, and anion vacancies' 0.6 eV; formation energies were 0.5 eV off for Schottky and Frenkel pairs, nearly all in halides, and a like calculation of neutral oxygen vacancies was 0.8 eV off."}, "notes": ["The remaining notes are on the crystal's structure and ground state.", "With spin–orbit coupling a gap in r²SCAN is usually too narrow, so it needn't be nearer the real one than the gap without."], "caution": "Some of these results are doubtful; see the notes after them.", "values": {"host_band_gap_eV": 0.94, "stable_charges": [0, -1, -2], "further_charges_may_be_stable": true, "transition_levels": [{"charges": "0/-1", "above_valence_band_eV": 0.26, "below_conduction_band_eV": 0.68}, {"charges": "-1/-2", "above_valence_band_eV": 0.49, "below_conduction_band_eV": 0.45}], "formation_energy_with_fermi_level_at_valence_band_top_eV": {"+2": 3.98, "0": 3.3, "-1": 3.56, "-2": 4.05, "-3": 5.01}, "formation_energy_with_fermi_level_in_mid_gap_eV": 3.09, "growth_for_these_energies": {"favours_the_defect": "most", "chemical_potentials_from_elements_at_0_K_eV": {"Sb": -1.28}, "in_equilibrium_with": ["solid ScPt from OQMD"]}, "opposite_growth": {"chemical_potentials_from_elements_at_0_K_eV": {"Sb": 0.0}, "in_equilibrium_with": ["elemental Sb"], "adds_to_formation_energy_eV": 1.28}, "unpaired_electrons": {"0": 1, "-1": 0, "-2": 1}, "capture_of_a_carrier": {"charge_before": -2, "captures": "hole", "zero_phonon_line_eV": 0.49, "relaxation_energy_eV": 0.05, "mean_phonon_energy_meV": null, "huang_rhys_factor": null, "classical_barrier_to_nonradiative_capture_eV": null, "emission_peak_if_radiative_eV": 0.44, "emission_width_at_300_K_eV": 0.12}}, "structure": {"cell": {"a": 6.352}, "sites": [["Sc", "4a", 0, 0, 0], ["Pt", "4c", 0.25, 0.25, 0.25], ["Sb", "4b", 0.5, 0.5, 0.5]], "relaxed_in": "r²SCAN", "starting_structure": "a calculated one from the Materials Project"}, "ground_state": {"method": "r²SCAN", "program": "our DFT code", "energy_above_hull_meV_per_atom": 0, "magnetic_order": "none"}, "notes_on_the_results": {"notes": ["Charges from +3 to −3 were calculated, in a supercell of 48 atoms whose images lie 11.0 Å apart. There, at one mean-value k-point, away from Γ, VASP relaxed 19 defect structures with PBEsol, and then, with r²SCAN, the best at each charge that the defect held. A relaxation stops, often at its first step in the second functional, once it is predicted to gain under 4 meV more in the first or 8 meV in the second, and that gain is counted. One that runs out of steps may have up to 50 meV left. The size correction (after Kumagai and Oba) uses a static permittivity of 18.7.", "Aligned by the mean electrostatic potential, HSE06's valence-band top lies 0.06 eV below r²SCAN's, and its conduction-band bottom 0.12 eV above r²SCAN's, whose gap is 0.76 eV with the supercell's settings. These values leave out spin–orbit coupling, which narrows the ground state's gap by 0.16 eV. Unless it is said below, a deep level stays put while those edges move, so its depth changes by that edge's shift.", "No positive state was found to be stable in the gap (though the crossing (+1/0) lies only 0.08 eV inside the valence band).", "At a charge of 0, with one unpaired electron and 60% of the atoms' spin on six Sc and one Pt, its 4 nearest Pt (at first 2.75 Å away) move about 0.1 Å outwards, and its 6 nearest Sc (at first 3.18 Å away) move about 0.05 Å inwards. At a charge of −1, its 4 nearest Pt (at first 2.75 Å away) move about 0.1 Å outwards, and its 6 nearest Sc (at first 3.18 Å away) move about 0.1 Å inwards. At a charge of −2, with one unpaired electron and 37% of the atoms' spin on three Sc, its 4 nearest Pt (at first 2.75 Å away) move about 0.1 Å outwards, and its 6 nearest Sc (at first 3.18 Å away) move about 0.1 Å inwards.", "At a charge of −2 the defect can capture a hole from the valence-band top, which frees 0.49 eV. The atoms then move, by 1.1 amu^½ Å in mass-weighted distance, and give 0.05 eV to phonons, so the emission peaks at 0.44 eV. They relax too little within the cell for the phonons' energy to be told from noise, but by a classical estimate the band is 0.12 eV wide at half its height at 300 K. As it came, that energy is 24 meV, for a Huang–Rhys factor of 2.0, which is only for information. The two states' parabolas cross 0.99 eV up, which is the classical barrier to capture without light. Any error in HSE06's gap passes into these energies. With so little relaxation the barrier can't be told from noise either. In our tests in GaN, this method's emission peaks were 0.15 to 0.9 eV too low.", "The charge +1 would be stable if its energy weren't taken to move with the valence-band top from r²SCAN to HSE06. In our runs HSE06 gave about two thirds of such defects a positive charge, so any level near that band may be wrong, and +1 may be stable.", "These numbers aren't settled, and are only for information. With the Fermi level at the valence-band top, the formation energy came out at 3.38 eV at a charge of +1.", "At a charge of +2 and −3, where it isn't stable, the last carriers may be the band's own, which only so small a cell holds near the defect. The size correction reaches 1.7 eV, so the energy at a charge of −3 is less sure. The charge −1 is stable by only 0.11 eV, which is within this method's error, so it may not be stable at all.", "The remaining notes are on the crystal's structure and ground state.", "Without spin–orbit coupling, a narrow gap in r²SCAN of a compound of Sb, Te, Hg or Tl can be too wide as well as too narrow."]}, "run_times": {"this_property": ["Our DFT code, r²SCAN single point (3 atoms, 5×5×5 k-mesh): 4 s on 4 vCPUs (Intel Xeon).", "Our DFT code, HSE06 single point (3 atoms, 6×6×6 k-mesh): 6 s on 16 vCPUs (AMD EPYC).", "Our DFT code, r²SCAN single point with band energies (3 atoms, 7×7×7 k-mesh, bands at 4 k-points): 6 s on 4 vCPUs (AMD EPYC).", "Our DFT code, r²SCAN DFPT Γ-point phonons, permittivity and Born charges with their ground state (3 atoms, 7×7×7 k-mesh, further k-points of its own for the field's response): 21 s on 4 vCPUs (Intel Xeon).", "pydefect, finite-size charge corrections, 23 runs: 2 s each on 4 vCPUs, summing to 46 s.", "Its runs, timed or not, include those on the perfect crystal, and any on an element, but not those behind its hull of competing phases."]}}